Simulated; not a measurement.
{"formula": "PtSc6S4", "space_group": "Cmcm", "property": "plasma frequency and Fermi velocity", "method": {"name": "r²SCAN", "program": "The DFT code and BoltzTraP2 26.3.1", "known_error": "In our tests on 28 metals, its plasma frequencies missed the measured ones by 13% in the median and were mostly too high, most of all in the magnets Fe and FeSn, at 1.7 and 2.6 times the measured."}, "notes": ["BoltzTraP2 interpolated the bands from 1740 irreducible k-points. The sums over the Fermi surface are at 300 K, without spin–orbit coupling. The plasma frequency is Drude's, unscreened. All electrons are taken to have one mean free path λ, which isn't calculated. Correlations that make electrons heavier are left out."], "structure": {"cell": {"a": 3.62, "b": 12.103, "c": 18.775}, "sites": [["Pt", "4c", 0, 0.1668, 0.25], ["Sc", "4a", 0, 0, 0], ["Sc", "4c", 0, 0.8317, 0.25], ["Sc", "8f", 0, 0.273, 0.0902], ["Sc", "8f", 0, 0.4438, 0.6659], ["S", "8f", 0, 0.086, 0.6241], ["S", "8f", 0, 0.3594, 0.5394]], "relaxed_in": "r²SCAN", "starting_structure": "a calculated one from the Alexandria database"}, "values": {"plasma_frequency_eV": 2.49, "rms_fermi_velocity_1e5_m_per_s": 3.14, "resistivity_times_mean_free_path_1e-16_ohm_m2": 27.2, "lowest_plasma_frequency_eV": 1.92, "highest_plasma_frequency_eV": 3.14, "resistivity_times_mean_free_path_along_best_axis_1e-16_ohm_m2": 18.7, "resistivity_times_mean_free_path_along_worst_axis_1e-16_ohm_m2": 37.1}, "ground_state": {"method": "r²SCAN", "program": "dft", "energy_above_hull_meV_per_atom": 8, "magnetic_order": "none"}, "notes_on_the_results": {"notes": ["The plasma frequency is 3.14 eV along a, 2.24 along b and 1.92 along c, with a root mean square of 2.49. On their own k-mesh, these sums have 0.45 states per eV and atom at the Fermi level.", "The resistivity times λ is 18.7 × 10⁻¹⁶ Ω m² along a, 33.7 along b and 37.1 along c, with a harmonic mean of 27.2."]}, "run_times": {"this_property": ["r²SCAN single point with band energies, 10 runs (22 atoms, 216 k-points): from 20 s (bands at 110 k-points) to 2.4 min (bands at 870 k-points) on 16 vCPUs, summing to 11 min.", "BoltzTraP2, band interpolation and Boltzmann transport, 5 runs (22 atoms, 9 bands): from 4 s (54 irreducible k-points) to 27 s (1,740 irreducible k-points) on 4 vCPUs (Intel Xeon), summing to 45 s.", "Together these used 3.0 vCPU-hours."]}}